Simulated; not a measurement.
{"formula": "Nb3Rh", "space_group": "Fm-3m", "property": "optical response and colour of a metal", "method": {"name": "r²SCAN", "program": "dft", "known_error": "In our tests on 21 metals, its reflectance near 633 nm missed the measured one by 4 percentage points in the median, but by 19 to 28 in copper, TiN and AuAl₂, and in an earlier test by 38 in VN."}, "notes": ["The spectrum is that of independent particles, without local fields or spin–orbit coupling. The free electrons' damping isn't calculated, but taken as 0.1 eV. The transitions between bands are smeared by 0.1 eV, and their lifetimes, which would smooth peaks and dips, are left out.", "A reflectance is a flat surface's at normal incidence, and the colour is that of its mirror reflection in daylight. They and ε are means over polarisations. The film is free-standing and has that mean ε, and the sunlight is AM1.5G. The sphere is far smaller than the wavelength, and a value for a range is a mean over photon energy.", "The lowest plasmon is taken as the first energy at which ε₁ rises through zero with an ε₂ under 2, or under 5 if that zero is sharp. The strongest peak of energy loss can lie far higher. Over 8 eV ε₁ often grazes zero, so the plasmon can be many eV wide, and another zero could have counted. Its energy hasn't been tested against measurement."], "caution": "The crystal's structure or ground state is in some doubt; see the notes after the results.", "values": {"unscreened_plasma_energy_of_free_electrons_eV": 4.31, "lowest_plasmon_eV": 10.8, "interband_onset_eV": null, "reflectance_percent": {"450 nm": 68, "550 nm": 73, "633 nm": 73, "650 nm": 73}, "permittivity_at_633_nm": {"ε1": -17, "ε2": 48}, "interband_ε2": {"0.5 eV": 61, "0.75 eV": 62, "1 eV": 88, "1.25 eV": 69, "1.5 eV": 82, "2 eV": 46, "3 eV": 20, "5 eV": 14}, "plasmonic_quality_−ε1/ε2_at_633_nm": 0.37, "colour_CIELAB": {"L*": 88, "a*": -1, "b*": 4, "C*": 4}, "sunlight_absorbed_by_an_opaque_piece_percent": 29, "daylight_through_a_10_nm_film_percent": 9, "absorption_of_a_small_sphere_in_water_um2_per_um3": {"400 to 700 nm": 8.3, "700 to 1350 nm": 1.8}, "mean_interband_ε2_from_800_to_2500_nm": 72}, "structure": {"cell": {"a": 6.442}, "sites": [["Nb", "4a", 0, 0, 0], ["Nb", "8c", 0.25, 0.25, 0.25], ["Rh", "4b", 0.5, 0.5, 0.5]], "relaxed_in": "r²SCAN", "starting_structure": "a calculated one from the Alexandria database"}, "ground_state": {"method": "r²SCAN", "program": "dft", "energy_above_hull_meV_per_atom": 81, "magnetic_order": "none"}, "notes_on_the_results": {"notes": ["The mean ε₁ first rises through zero at 0.51 eV, but with an ε₂ of 75 that is too damped to count as a plasmon. The lowest zero that is sharp, or has little loss, is the plasmon at 10.80 eV.", "Up to 8 eV, the mean ε₂ of the transitions between bands has a local peak of 86 at 1.0 eV. It is already over 1 at 0.3 eV, the lowest energy that is looked at, so no onset is given. A clear window, in which it stays under 1 just above the plasmon, is looked for only where the plasmon lies under 5 eV.", "The absorption of a small sphere of it in water has no strong, clear peak between 0.5 and 5 eV, but rises to 38 μm² per μm³ by 5 eV. The sphere's plasmon needs ε₁ near −3.5 and a small ε₂.", "The remaining notes are on the crystal's structure and ground state.", "The crystal lies 81 meV per atom above another structure of this formula, a measured one (COD 1538197) in space group Pm-3n."]}, "run_times": {"this_property": ["r²SCAN single point with independent-particle optics (4 atoms, 1,024 k-points, 71 bands, k·p interpolation between the k-points): 20 s on 4 vCPUs (Intel Xeon)."]}}